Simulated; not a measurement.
{"formula": "RhPd2Cu", "space_group": "R3m", "property": "electric field gradients and quadrupole couplings", "method": {"name": "r²SCAN", "program": "our DFT code", "known_error": "In our tests on 74 crystals, none a known magnet or with a U, 83 quadrupole couplings lay typically 10% from the measured ones, but small ones can be far off, and in four salts with nearly degenerate d orbitals Fe's Mössbauer splittings were mostly 1.6 to 3 times too large."}, "notes": ["The gradients are for atoms at rest. Vzz is the tensor's principal value of largest size. A coupling is the size of eQVzz/h, for the isotope's tabulated quadrupole moment Q (Stone, IAEA, INDC(NDS)-0833, 2021). A site's number counts its element's sites in the structure's order.", "The gradients are those of the magnetic state, whose order, uneven filling of the orbitals or slight distortion can give a site a gradient or an asymmetry that the structure's symmetry forbids. Where it makes a site's atoms differ, the largest is given. An NQR line leaves out the hyperfine field of that order, which would split it.", "The remaining notes are on the crystal's structure and ground state.", "r²SCAN can give a metal moments that are too large, or that the real one lacks, and can choose the wrong order."], "caution": "Some of these results are doubtful; see the notes after them.", "structure": {"cell": {"a": 2.719, "c": 26.161}, "sites": [["Rh", "3a", 0, 0, 0], ["Pd", "3a", 0, 0, 0.2467], ["Pd", "3a", 0, 0, 0.4197], ["Cu", "3a", 0, 0, 0.833]], "relaxed_in": "r²SCAN", "starting_structure": "a calculated one from the Alexandria database"}, "values": {"sites": {"Rh": {"Vzz_1e21_V_per_m2": -0.61, "asymmetry": 0.0}, "Pd1": {"Vzz_1e21_V_per_m2": 0.74, "asymmetry": 0.0, "isotope": "105Pd", "quadrupole_coupling_size_MHz": 11.8, "highest_NQR_line_MHz": 3.54}, "Pd2": {"Vzz_1e21_V_per_m2": 1.41, "asymmetry": 0.0, "isotope": "105Pd", "quadrupole_coupling_size_MHz": 22.6, "highest_NQR_line_MHz": 6.77}, "Cu": {"Vzz_1e21_V_per_m2": -1.3, "asymmetry": 0.0, "Vzz_axis": "along c", "isotope": "63Cu", "quadrupole_coupling_size_MHz": 6.93, "highest_NQR_line_MHz": 3.47}}}, "ground_state": {"method": "r²SCAN", "program": "our DFT code", "energy_above_hull_meV_per_atom": 92, "magnetic_order": "ferromagnetic", "kind_of_order_is_decided_in_this_method": false}, "notes_on_the_results": {"notes": ["By Löwdin's projections, Cu's d orbitals hold 9.78 electrons, and dxy + dx²−y² − (dxz + dyz)/2 − dz² is +0.03, with z along the axis of Vzz. These counts move charge from anions to cations, so they compare only between sites with like neighbours, and to about 0.03 electron. A positive imbalance makes Vzz more positive, but uneven p orbitals, which aren't counted, often outweigh it.", "The gradient at Pd1 and Pd2 is what is left of large parts that cancel. In our repeats of gradients over 0.3 × 10²¹ V/m² that passed our other checks, our DFT code's and VASP's sizes differed by over a quarter at 3 of 36 sites of Pd and 12 of 55 of Pt.", "At Rh, Pd1 and Pd2, a coarser mesh of k-points may change the gradient by up to a quarter, or by 0.04 × 10²¹ V/m² where it is small.", "The remaining notes are on the crystal's structure and ground state.", "The magnetic order is undecided, since the lowest states are too close to rank with confidence.", "The ground state leaves out spin–orbit coupling, which is strong on Rh, and can change or remove the moments, and with them the order and any gap."]}, "run_times": {"this_property": ["Our DFT code, r²SCAN single point with electric field gradients, 2 runs (4 atoms, spin-polarised): 46 s (8,192 k-points) and 1.9 min (21,296 k-points) on 16 vCPUs (AMD EPYC).", "Our DFT code, r²SCAN single point (4 atoms, 5,400 k-points, spin-polarised): 60 s on 16 vCPUs (AMD EPYC).", "Together these used 59 vCPU-minutes."]}}